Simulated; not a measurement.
{"material": "amorphous SiO₂/largely crystalline HfO₂ with an oxide layer of 50% C and 50% Dy", "family": "dipole layers between amorphous silica and largely crystalline hafnia", "design": {"dopant": "Dy", "codopant": "C", "share": 50}, "added_cations_1e14_per_cm2": {"C": 3.63, "Dy": 3.63}, "method": "Learned potentials made this structure. NEP89 quenched the two films, and PET-MAD relaxed them, and then, with every mass set to 25 u, melted the middle of the stack at 5000 K, held it at 3200 K for 4.5 ps, cooled it to 1400 K in 9 ps and then to 100 K, and relaxed it. r²SCAN in our DFT code at 500 eV (PAW, Γ point, dipole correction) then relaxed it for up to 12 steps, towards 0.12 eV/Å. Atoms tagged 0 stayed where the potentials put them, and those tagged 2 moved as one body. The undoped stacks' and crystalline oxides' values were calculated beforehand in our DFT code, with the same PAW files. A threshold shift is the vacuum step of a blank, which is the same stack with a layer of HfO₂, less this stack's. The learned potential is poor for open 4f shells, so it melted Y in place of Dy, and only the DFT relaxation tells the two apart. There Dy is trivalent, with its 4f electrons held in the core, so their levels are left out of the gap. In trials with C alone, no chain of bonds joined the silica to the hafnia in 12 of 16 cells. The shift of such a cell is that of two separate faces with the oxide between them, and not of a bonded gate stack. About half of the carbon was free CO₂.", "check_against_measurements": "This method missed its check: for six elements, differences between mean shifts were 0.32 V off, where 0.25 was allowed and predicting no change gives 0.44. That supports a large change's direction, and not its size. The other quantities are unchecked. No measured shift was compared for C. Measured with Dy alone, in other stacks: about −0.25 V from a 1 nm cap, of which an unknown share reached the interface (Van Elshocht et al., Journal of Vacuum Science and Technology B 27, 209, 2009).", "limits": "There is no silicon channel, gate metal or fixed charge, and the layer was put at the interface by hand. The potentials have no explicit long-range electrostatics. PET-MAD's energies favour large dipoles more than r²SCAN's do, so it probably exaggerates differences between layers. The slab's free faces can set its gap. The melt's height is fixed by an assumed volume for each oxide, which the added thickness mostly repeats.", "note": "This is one small glass. Its step scatters from glass to glass by 0.6 to 1.2 V, depending on the layer, so only the mean of many is a prediction. A state's shares are as our DFT code divides it among the atoms, and another division would give other shares.", "caution": "Some of these results are doubtful; see the notes after them.", "zero_of_the_shifts": "The blank only adds HfO₂ to HfO₂, which should shift nothing, yet its vacuum step lies 0.26 ± 0.05 V from that of the stack with no layer, for an unknown cause. So the zero of these shifts is unsure by about that much, and those from the blank were mostly more negative than the measured ones.", "threshold_shift_of_all_cells_V": {"mean": -0.302, "standard_error": 0.087, "cells": 124, "mean_from_the_stack_with_no_layer": -0.033}, "r2SCAN": {"vacuum_step_hafnia_less_silica_eV": -1.255, "slab_gap_eV": 4.316, "highest_filled_state_shares": {"O": 0.96, "Si": 0.0, "Hf": 0.04, "C": 0.0, "Dy": 0.0}, "lowest_empty_state_shares": {"O": 0.4, "Si": 0.0, "Hf": 0.38, "C": 0.21, "Dy": 0.01}, "threshold_shift_V": -0.44, "largest_force_left_eV_per_angstrom": 0.113, "dopants": {"C": {"effective_coordination_number": 2.93, "oxygen_bond_angstrom": 1.28, "share_of_its_oxygens_on_Si": 0.0, "share_of_its_oxygens_on_Hf": 0.58}, "Dy": {"effective_coordination_number": 5.46, "oxygen_bond_angstrom": 2.288, "share_of_its_oxygens_on_Si": 0.0, "share_of_its_oxygens_on_Hf": 0.72}}, "Si_O_Si_bridges": 48, "oxygens_on_one_Si": 0, "O_O_bonds": 0}, "structure_from_the_learned_potentials": {"cell_angstrom": [10.5, 10.5, 30.0], "elements": "O O O O O Si Si O O O O O O O Si O O Si O O O Si Si Si Si O O Si O O O Si O Si O O O O O O O Si O O O Si O Si O O Si Si O O Si O Si O O Si Si O O O Si O Si O O Si O Si O O O O Hf Hf O Hf Hf O O O O O O O O Hf O O Hf Hf O Hf O Hf Hf O O O Hf O Hf Hf O Hf O Hf O O O O Hf O Hf Hf O Hf O Hf O Hf O O O O O O O O O O O O O O O Hf Hf Hf O O C O O Dy O O O O O O O Dy C Dy O O Dy O O C C O", "tags": "0001000011000001111000010111010011111001001001101011111011010011100111102112122122111112222121222111112112221121221212221112111222121122212121121111111111111111111111", "positions_angstrom": [[8.595, 2.858, 5.295], [7.49, 2.323, 7.605], [4.572, 2.184, 7.89], [4.374, 6.361, 12.156], [8.938, 7.068, 8.547], [7.246, 3.088, 6.196], [4.482, 1.883, 6.3], [7.182, 4.684, 6.479], [3.874, 1.013, 18.658], [4.939, 0.037, 9.399], [0.291, 10.341, 7.96], [3.583, 8.041, 5.843], [9.866, 8.601, 6.253], [5.073, 6.066, 6.407], [10.054, 2.414, 5.897], [9.994, 4.616, 11.632], [1.886, 5.554, 12.152], [4.9, 1.654, 9.362], [3.755, 2.129, 10.411], [5.875, 2.416, 5.616], [7.478, 7.368, 6.445], [3.532, 6.531, 6.447], [8.811, 2.454, 8.527], [4.529, 7.962, 11.908], [6.568, 6.095, 6.982], [8.799, 3.753, 9.447], [2.519, 10.036, 10.462], [3.91, 2.178, 12.027], [2.935, 6.519, 7.968], [3.409, 4.963, 10.069], [10.207, 0.818, 5.559], [3.209, 9.513, 6.431], [3.691, 3.731, 12.444], [10.166, 8.803, 11.758], [0.872, 9.643, 12.47], [2.892, 1.03, 12.618], [9.013, 1.152, 9.452], [2.65, 5.409, 5.634], [6.499, 6.269, 8.603], [6.287, 2.165, 10.011], [4.184, 0.282, 6.055], [2.167, 3.931, 6.174], [0.975, 5.7, 9.676], [8.343, 9.506, 8.072], [10.048, 2.59, 7.507], [7.678, 6.794, 9.6], [5.453, 1.812, 12.501], [9.527, 10.202, 8.969], [7.823, 5.678, 10.775], [0.786, 3.398, 5.471], [3.381, 5.146, 11.696], [2.398, 10.047, 12.087], [9.975, 9.398, 10.27], [4.33, 8.187, 10.292], [0.562, 5.78, 11.259], [2.064, 4.099, 7.809], [3.719, 9.482, 9.518], [3.398, 8.88, 12.651], [1.741, 9.798, 5.835], [8.568, 4.232, 10.964], [8.673, 8.107, 7.277], [3.147, 9.31, 8.033], [0.004, 7.242, 11.6], [5.97, 8.537, 12.46], [7.306, 9.106, 11.693], [3.262, 2.797, 5.77], [2.335, 5.307, 8.88], [7.345, 8.204, 10.336], [7.234, 0.219, 11.485], [6.798, 1.787, 11.521], [8.711, 8.89, 12.504], [0.245, 10.005, 6.369], [3.882, 2.733, 24.638], [10.059, 4.691, 18.736], [2.931, 8.544, 18.676], [1.44, 2.732, 24.699], [7.486, 2.126, 18.885], [2.59, 4.482, 24.273], [9.09, 7.981, 22.684], [9.099, 6.392, 17.703], [0.001, 6.231, 23.174], [9.131, 9.736, 24.634], [5.187, 6.159, 21.002], [10.258, 6.301, 21.116], [1.32, 0.966, 19.606], [2.765, 9.653, 20.783], [9.325, 1.924, 18.35], [9.13, 2.736, 24.637], [6.689, 2.734, 24.692], [2.589, 0.981, 24.272], [6.37, 0.984, 22.873], [5.494, 5.729, 15.192], [7.836, 4.483, 24.266], [3.655, 4.434, 20.624], [1.44, 9.73, 24.697], [0.003, 2.733, 23.168], [9.092, 0.99, 22.681], [3.923, 2.759, 17.341], [0.571, 2.761, 18.997], [8.366, 8.021, 16.769], [6.187, 2.218, 17.467], [7.172, 5.737, 17.428], [2.589, 7.98, 24.274], [4.731, 2.68, 21.057], [1.208, 9.528, 19.349], [5.251, 6.234, 23.164], [6.366, 4.484, 22.875], [7.836, 7.982, 24.266], [6.804, 0.579, 19.973], [3.567, 9.914, 17.048], [3.842, 0.984, 22.687], [7.413, 8.98, 20.256], [6.69, 6.234, 24.69], [3.883, 9.736, 24.644], [9.204, 7.985, 20.598], [3.841, 7.988, 22.687], [3.912, 7.876, 20.379], [7.839, 0.984, 24.264], [1.118, 0.982, 22.883], [0.005, 9.731, 23.168], [7.387, 3.864, 19.858], [9.179, 4.66, 20.574], [9.614, 5.759, 15.663], [5.252, 2.733, 23.165], [2.266, 3.087, 20.385], [1.359, 9.947, 17.263], [2.789, 6.254, 19.96], [1.116, 4.484, 22.887], [1.442, 6.231, 24.705], [3.885, 6.234, 24.641], [10.427, 9.503, 20.992], [6.69, 9.734, 24.692], [5.172, 7.256, 18.614], [8.114, 6.406, 19.699], [9.087, 4.489, 22.682], [3.838, 4.487, 22.684], [9.131, 6.233, 24.646], [10.202, 3.006, 20.897], [1.118, 7.978, 22.885], [3.232, 1.218, 20.563], [5.251, 9.734, 23.169], [6.236, 5.603, 19.18], [4.662, 4.311, 18.843], [6.367, 7.984, 22.875], [6.562, 9.899, 20.357], [5.169, 3.498, 15.47], [7.82, 3.042, 11.803], [2.824, 6.569, 17.56], [8.213, 0.363, 16.012], [3.724, 8.031, 16.275], [3.791, 4.883, 16.391], [0.702, 6.766, 16.77], [0.13, 7.582, 14.772], [3.8, 1.199, 16.042], [5.576, 9.806, 16.602], [6.054, 1.191, 15.541], [8.652, 0.754, 14.821], [6.056, 7.639, 16.501], [5.382, 9.635, 20.856], [2.042, 3.166, 17.682], [10.047, 9.378, 16.16], [10.18, 8.071, 18.813], [9.827, 0.415, 14.504], [4.871, 4.744, 15.626], [0.005, 6.665, 15.614], [7.817, 1.379, 14.088]]}, "structure_after_r2SCAN": {"cell_angstrom": [10.5, 10.5, 30.0], "elements": "O O O O O Si Si O O O O O O O Si O O Si O O O Si Si Si Si O O Si O O O Si O Si O O O O O O O Si O O O Si O Si O O Si Si O O Si O Si O O Si Si O O O Si O Si O O Si O Si O O O O Hf Hf O Hf Hf O O O O O O O O Hf O O Hf Hf O Hf O Hf Hf O O O Hf O Hf Hf O Hf O Hf O O O O Hf O Hf Hf O Hf O Hf O Hf O O O O O O O O O O O O O O O Hf Hf Hf O O C O O Dy O O O O O O O Dy C Dy O O Dy O O C C O", "tags": "0001000011000001111000010111010011111001001001101011111011010011100111102112122122111112222121222111112112221121221212221112111222121122212121121111111111111111111111", "positions_angstrom": [[8.595, 2.858, 5.295], [7.49, 2.323, 7.605], [4.572, 2.184, 7.89], [4.362, 6.351, 12.14], [8.938, 7.068, 8.547], [7.246, 3.088, 6.196], [4.482, 1.883, 6.3], [7.182, 4.684, 6.479], [3.765, 1.399, 18.379], [4.936, 0.04, 9.404], [0.291, 10.341, 7.96], [3.583, 8.041, 5.843], [9.866, 8.601, 6.253], [5.073, 6.066, 6.407], [10.054, 2.414, 5.897], [9.994, 4.619, 11.609], [1.866, 5.599, 12.135], [4.899, 1.657, 9.369], [3.736, 2.122, 10.403], [5.875, 2.416, 5.616], [7.478, 7.368, 6.445], [3.532, 6.531, 6.447], [8.811, 2.454, 8.527], [4.512, 7.95, 11.89], [6.568, 6.095, 6.982], [8.792, 3.765, 9.431], [2.51, 10.03, 10.446], [3.865, 2.182, 12.016], [2.935, 6.519, 7.968], [3.397, 4.952, 10.068], [10.207, 0.818, 5.559], [3.209, 9.513, 6.431], [3.617, 3.728, 12.436], [10.138, 8.806, 11.759], [0.857, 9.645, 12.452], [2.87, 1.017, 12.605], [9.013, 1.154, 9.45], [2.65, 5.409, 5.634], [6.499, 6.269, 8.603], [6.264, 2.181, 10.048], [4.184, 0.282, 6.055], [2.167, 3.931, 6.174], [0.972, 5.71, 9.66], [8.343, 9.506, 8.072], [10.048, 2.59, 7.507], [7.673, 6.808, 9.591], [5.412, 1.854, 12.529], [9.527, 10.202, 8.969], [7.831, 5.705, 10.767], [0.786, 3.398, 5.471], [3.352, 5.151, 11.689], [2.38, 10.037, 12.064], [9.963, 9.403, 10.269], [4.321, 8.18, 10.28], [0.544, 5.797, 11.235], [2.064, 4.099, 7.809], [3.719, 9.482, 9.513], [3.381, 8.87, 12.627], [1.741, 9.798, 5.835], [8.561, 4.257, 10.944], [8.673, 8.107, 7.277], [3.147, 9.31, 8.033], [-0.042, 7.247, 11.558], [5.951, 8.527, 12.446], [7.272, 9.115, 11.663], [3.262, 2.797, 5.77], [2.335, 5.307, 8.88], [7.317, 8.22, 10.307], [7.161, 0.22, 11.455], [6.79, 1.806, 11.566], [8.671, 8.911, 12.478], [0.245, 10.005, 6.369], [3.749, 3.116, 24.342], [9.957, 5.066, 18.451], [2.842, 8.93, 18.384], [1.308, 3.115, 24.402], [7.381, 2.483, 18.619], [2.457, 4.864, 23.976], [8.957, 8.364, 22.388], [8.965, 6.73, 17.422], [-0.131, 6.614, 22.878], [8.998, 10.119, 24.338], [5.062, 6.525, 20.705], [10.134, 6.685, 20.819], [1.2, 1.34, 19.312], [2.641, 10.026, 20.491], [9.207, 2.296, 18.058], [8.997, 3.119, 24.34], [6.556, 3.116, 24.395], [2.456, 1.364, 23.976], [6.237, 1.367, 22.577], [5.385, 6.112, 14.938], [7.703, 4.866, 23.969], [3.535, 4.803, 20.328], [1.308, 10.113, 24.401], [-0.13, 3.116, 22.872], [8.96, 1.372, 22.384], [3.807, 3.149, 17.062], [0.452, 3.14, 18.703], [8.235, 8.334, 16.456], [6.103, 2.561, 17.198], [7.048, 6.064, 17.145], [2.456, 8.363, 23.978], [4.605, 3.059, 20.762], [1.095, 9.906, 19.07], [5.118, 6.617, 22.868], [6.233, 4.867, 22.578], [7.704, 8.365, 23.97], [6.724, 0.914, 19.679], [3.454, 10.3, 16.77], [3.709, 1.367, 22.39], [7.258, 9.296, 19.952], [6.557, 6.617, 24.393], [3.75, 10.119, 24.347], [9.083, 8.362, 20.298], [3.708, 8.37, 22.391], [3.808, 8.238, 20.07], [7.706, 1.367, 23.967], [0.985, 1.365, 22.586], [-0.128, 10.114, 22.871], [7.276, 4.232, 19.572], [9.063, 5.032, 20.288], [9.502, 6.034, 15.381], [5.119, 3.116, 22.869], [2.142, 3.468, 20.09], [1.256, 10.304, 16.988], [2.676, 6.63, 19.637], [0.983, 4.867, 22.59], [1.31, 6.614, 24.408], [3.752, 6.617, 24.344], [10.296, 9.878, 20.696], [6.557, 10.117, 24.396], [5.07, 7.627, 18.318], [7.995, 6.768, 19.408], [8.954, 4.872, 22.385], [3.706, 4.87, 22.388], [8.998, 6.616, 24.349], [10.089, 3.385, 20.606], [0.985, 8.36, 22.589], [3.106, 1.592, 20.274], [5.118, 10.117, 22.872], [6.118, 5.956, 18.886], [4.553, 4.654, 18.554], [6.234, 8.367, 22.579], [6.44, 10.243, 20.053], [5.032, 3.892, 15.255], [7.792, 3.093, 11.778], [2.654, 6.985, 17.254], [8.146, 0.66, 15.763], [3.578, 8.423, 15.982], [3.669, 5.317, 16.145], [0.516, 7.182, 16.47], [-0.042, 7.872, 14.437], [3.707, 1.575, 15.763], [5.465, 10.164, 16.325], [5.956, 1.525, 15.29], [8.546, 0.954, 14.54], [5.929, 7.994, 16.22], [5.251, 10.015, 20.549], [1.923, 3.523, 17.386], [9.957, 9.647, 15.919], [10.041, 8.46, 18.505], [9.712, 0.61, 14.202], [4.744, 5.144, 15.388], [-0.158, 6.977, 15.303], [7.672, 1.516, 13.791]]}, "notes_on_the_results": {"known_limit": "Where our DFT code holds a lanthanide's 4f shell in the core, it uses pslibrary's PAW files with an added f projector. That projector was set by agreement with VASP, so a repeat in VASP isn't wholly independent. "}, "run_times": ["melt and quench of 2 cells with the learned potential PET-MAD, 64 runs (166 atoms): 3,417 to 6,874 s each on 4 vCPUs (AMD EPYC, Intel Xeon).", "r²SCAN relaxation in our DFT code, 124 runs (166 atoms): 164 to 922 s each on 16 vCPUs (AMD EPYC, Intel Xeon).", "HSE06 single point in our DFT code, 4 runs (166 atoms): 474 to 797 s each on 16 vCPUs (AMD EPYC, Intel Xeon)."]}